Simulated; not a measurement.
{"formula": "Fe4Rh3Pt2", "space_group": "C2/m", "property": "relaxed structure and formation energy", "method": {"name": "r²SCAN", "program": "dft", "known_error": "On magnetic metals in our tests, it missed measured formation enthalpies by 0.08 eV per atom and volumes by 2% on average. Its competing phases and elements may have used any of our builds. Put on one zero, their energies agreed within 0.13 meV per atom in nine of ten, but about one magnetic run in fifty ended in another state."}, "notes": ["A learned potential took the relaxation's first steps, and DFT finished it. No distortion of lower symmetry was looked for, except any that an order of spins or orbitals brings, so the crystal may be unstable against one.", "The values with spin–orbit coupling rest on a further run, with no atom moved and the spins started along c. All the others leave it out.", "The hull is built from a list of measured and predicted phases of these elements, in the same method. Most of those were relaxed by a learned potential and then loosely by DFT, which in a few left the potential's cell as it was.", "In our tests the cohesive energies of 22 transition metals missed by 0.4 eV per atom on average, and a compound carries its elements' errors in proportion.", "The states at the Fermi level are averaged over about 0.1 eV.", "A label such as Fe1 counts that element's sites, in the structure's order.", "The formation energy is relative to ferromagnetic bcc Fe, fcc Rh and fcc Pt.", "Our list of phases has no other structure of this formula, so none was compared.", "r²SCAN puts the magnetic metals Cr, Fe and Co too low in energy beside many of their compounds, so one that has been made can seem unstable, most of all where that element is among its competing phases. In our tests, the formation energies of CoSb, Co₂P, Zr₂Co, HfCo₂, FeGe, FeSi and Cr₃Si lay about 0.1 to 0.2 eV per atom above measured ones, but those of Pt's alloys with Cr or Fe (CrPt₃, FePt, FePt₃ and Fe₃Pt) lay about as far below.", "The magnetic orders were compared without spin–orbit coupling, which is strong on Rh, and can change which is lowest.", "r²SCAN can give a metal moments that are too large, or that the real one lacks, and can choose the wrong order."], "structure": {"cell": {"a": 8.054, "b": 3.969, "c": 7.903, "beta": 101}, "sites": [["Fe", "4i", 0.0076, 0, 0.3416], ["Fe", "4i", 0.3374, 0, 0.1116], ["Rh", "2a", 0, 0, 0], ["Rh", "4i", 0.3348, 0, 0.4301], ["Pt", "4i", 0.3315, 0, 0.7811]], "relaxed_in": "r²SCAN", "before_relaxation": {"source": "a calculated one from the Alexandria database", "space_group": "C2/m", "cell": {"a": 8.394, "b": 3.826, "c": 8.043, "beta": 106.34}, "sites": [["Fe", "4i", 0.0033, 0, 0.3352], ["Fe", "4i", 0.3335, 0, 0.1074], ["Rh", "2a", 0, 0, 0], ["Rh", "4i", 0.3368, 0, 0.4413], ["Pt", "4i", 0.3319, 0, 0.7796]]}}, "values": {"formation_energy_eV_per_atom": -0.202, "energy_above_hull_meV_per_atom": 64, "cohesive_energy_eV_per_atom": 5.35, "band_gap_eV": 0.0, "states_at_fermi_level_per_eV_per_atom": 0.57, "unenhanced_sommerfeld_coefficient_mJ_per_K2_per_mol_of_atoms": 1.35, "density_g_per_cm3": 12.35, "volume_Å3_per_atom": 13.78, "magnetic_order": "ferromagnetic", "kind_of_order_is_decided_in_this_method": true, "net_moment_μB_per_formula_unit": 16.44, "formation_energy_with_spin_orbit_eV_per_atom": -0.196, "band_gap_with_spin_orbit_eV": 0.0, "states_at_fermi_level_with_spin_orbit_per_eV_per_atom": 0.59, "dimensions_of_bonding": 3, "is_polar": false, "nearest_neighbours_Å": {"Fe–Rh": 2.52, "Fe–Fe": 2.53, "Fe–Pt": 2.6}, "neighbours": {"Fe1": "3 Fe (1 at 2.53 and 2 at 2.86 Å), 6 Rh at 2.59 to 2.82 Å and 3 Pt (2 at 2.65 and 1 at 2.72 Å) [cuboctahedron]", "Fe2": "4 Rh (1 at 2.52, 2 at 2.62 and 1 at 2.69 Å), 4 Pt (1 at 2.60 and 3 at 2.64 Å) and 4 Fe (2 at 2.84 and 2 at 2.86 Å) [cuboctahedron]", "Rh1": "8 Fe (4 at 2.62 and 4 at 2.69 Å) and 4 Pt at 2.81 Å [cuboctahedron]", "Rh2": "6 Fe at 2.52 to 2.82 Å, 3 Rh (1 at 2.68 and 2 at 2.76 Å) and 3 Pt (2 at 2.77 and 1 at 2.78 Å) [cuboctahedron]", "Pt": "7 Fe at 2.60 to 2.72 Å and 5 Rh (2 at 2.77, 1 at 2.78 and 2 at 2.81 Å) [cuboctahedron]"}, "shortest_distances_of_other_pairs_Å": {"Pt–Pt": 3.97}, "lowest_mixture_of_other_formulas": [{"formula": "FeRh", "space_group": "Pm-3m", "share_of_atoms": 0.556, "formation_energy_eV_per_atom": -0.235, "structure_is_from": "the Materials Project"}, {"formula": "FePt", "space_group": "P4/mmm", "share_of_atoms": 0.222, "formation_energy_eV_per_atom": -0.341, "structure_is_from": "the Materials Project"}, {"formula": "FeRhPt2", "space_group": "P4/mmm", "share_of_atoms": 0.222, "formation_energy_eV_per_atom": -0.27, "structure_is_from": "OQMD"}], "energy_above_that_mixture_meV_per_atom": 64}, "run_times": {"relaxation_and_ground_state": ["The learned potential PET-OMat, first guess at the structure, which DFT may not use (9 atoms): 10 s on 4 vCPUs (AMD EPYC).", "r²SCAN single point, 3 runs: from 11 s (9 atoms, 72 k-points, spin-polarised) to 20 s (18 atoms, 36 k-points, spin-polarised) on 4 vCPUs (AMD EPYC), summing to 45 s.", "r²SCAN single point, 32 runs (spin-polarised): from 9 s (9 atoms, 288 k-points, light settings) to 56 s (18 atoms, 392 k-points) on 16 vCPUs (AMD EPYC), summing to 10 min.", "r²SCAN relaxation, 6 runs (spin-polarised): from 18 s (9 atoms, 300 k-points, 4 steps) to 58 s (18 atoms, 160 k-points, 9 steps) on 16 vCPUs (AMD EPYC), summing to 3.8 min.", "r²SCAN single point with band energies, 2 runs (9 atoms, 784 k-points, spin-polarised): 38 s (bands at 267 k-points) and 42 s (bands at 266 k-points) on 16 vCPUs (AMD EPYC).", "r²SCAN single point with density of states (9 atoms, 192 k-points, 1,536-point k-mesh for the density of states, spin-polarised): 21 s on 16 vCPUs (AMD EPYC).", "r²SCAN+SOC single point with density of states (9 atoms, 192 k-points, 1,536-point k-mesh for the density of states): 81 s on 16 vCPUs (AMD EPYC).", "Together these used 4.6 vCPU-hours."]}}